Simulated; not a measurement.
{"formula": "TaON", "space_group": "P2_1/c", "property": "surface energy and band edges", "of": {"face": "(0 0 1)", "termination": "N, with O at 0.68 Å beneath it as cut"}, "method": {"name": "r²SCAN on a slab, with HSE06 for the band edges that are marked so", "program": "our DFT code", "known_error": "In our tests on ten faces, ionisation energies were on average 0.4 eV off in HSE06 and 0.8 in r²SCAN, and up to 1.1 and 1.7 too low (MgO), and seven faces' affinities 0.3 and 0.4 eV off on average, and up to 0.9 and 1.2; the surface energy is untested."}, "notes": ["The band edges are the crystal's own, and leave out the face's states in the gap.", "The cut breaks 16.0 Ta–N (2.13 to 2.17 Å) and 8.0 Ta–O (2.16 Å) bonds per nm², for the two new faces together.", "The slab is bare and stoichiometric. A learned potential (PET-OMat) chose its cut and starting positions, from which r²SCAN relaxed it, with its middle held. A reconstruction may have been missed.", "The values leave out spin–orbit coupling.", "The remaining notes are on the crystal's structure and ground state.", "The gap in r²SCAN is typically 20 to 30% too narrow, by our tests."], "caution": "The crystal's structure or ground state is in some doubt; see the notes after the results.", "values": {"surface_energy_J_per_m2": 1.88, "ionisation_energy_eV": 7.33, "electron_affinity_eV": 4.99, "ionisation_energy_hse06_eV": 7.88, "electron_affinity_hse06_eV": 4.74, "gap_at_face_eV": 2.2, "filled_surface_states_above_valence_top_eV": 0.14, "tensile_surface_stress_averaged_over_directions_N_per_m": 3.5, "outer_atoms_move_out_from_slab_middle_A": {"N": -0.07}}, "structure": {"cell": {"a": 4.971, "b": 5.035, "c": 5.186, "beta": 99.63}, "sites": [["Ta", "4e", 0.2069, 0.0453, 0.2839], ["O", "4e", 0.4378, 0.1742, 0.653], ["N", "4e", 0.0558, 0.744, 0.5211]], "relaxed_in": "r²SCAN", "starting_structure": "a measured one from the Crystallography Open Database", "slab": {"atoms": 48, "thickness_A": 20.5, "surface_cell": {"a": 4.97, "b": 5.03, "gamma": 90.0}}}, "ground_state": {"method": "r²SCAN", "program": "our DFT code", "energy_above_hull_meV_per_atom": 0, "magnetic_order": "none"}, "notes_on_the_results": {"notes": ["The remaining notes are on the crystal's structure and ground state.", "Only estimates put some other structures of this formula higher, so one may still be lower. They rest partly on a stored DFT result in ABINIT's r²SCAN, shifted by a fit to the scale of our DFT code's r²SCAN, and partly on a structure that a learned potential relaxed, and DFT didn't."]}, "run_times": {"this_property": ["The learned potential PET-OMat, first guess at the structure, which DFT may not use (12 atoms): 7 s on 4 vCPUs (Intel Xeon).", "The learned potential PET-OMat, screening and relaxations of candidate slabs, 3 runs (at most 128 atoms): from 52 s (1 face) to 7.3 min (15 faces) on 16 vCPUs, summing to 9.5 min.", "Our DFT code, r²SCAN relaxation in a fixed cell, 6 runs (cell with vacuum): from 53 s (60 atoms, 16 k-points, 3 steps) to 3.0 min (48 atoms, 9 k-points, 8 steps) on 16 vCPUs, summing to 8.8 min.", "Our DFT code, r²SCAN single point, 7 runs: from 7 s (12 atoms, 80 k-points) to 59 s (48 atoms, 4 k-points, cell with vacuum) on 4 vCPUs (Intel Xeon), summing to 3.4 min.", "Our DFT code, r²SCAN single point, 5 runs (cell with vacuum): from 18 s (48 atoms, 20 k-points) to 39 s (60 atoms, 16 k-points) on 16 vCPUs, summing to 2.0 min.", "Our DFT code, r²SCAN single point with band energies, 3 runs (cell with vacuum): from 40 s (48 atoms, 20 k-points, bands at 38 k-points) to 92 s (72 atoms, 12 k-points, bands at 20 k-points) on 16 vCPUs (AMD EPYC), summing to 3.1 min.", "Our DFT code, r²SCAN single point with band energies, 2 runs (12 atoms, bands at 1 k-point): 10 s (60 k-points) and 12 s (80 k-points) on 4 vCPUs (Intel Xeon).", "Our DFT code, HSE06 single point with band energies (12 atoms, 80 k-points, bands at 3 k-points): 52 s on 16 vCPUs (Intel Xeon).", "Our DFT code, HSE06 single point, 3 runs (cell with vacuum): from 71 s (36 atoms, 9 k-points) to 7.2 min (48 atoms, 4 k-points) on 16 vCPUs (AMD EPYC), summing to 11 min.", "Together these used 9.7 vCPU-hours.", "These runs were for 3 cuts of its faces together."]}}